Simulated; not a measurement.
{"formula": "LuIr3B2", "space_group": "P6/mmm", "property": "surface energy and work function", "of": {"face": "(0 0 0 1)", "termination": "half a plane of LuB2, with 3 Ir at 1.55 Å beneath it as cut"}, "method": {"name": "r²SCAN on a slab", "program": "dft", "known_error": "In our r²SCAN tests, work functions were 0.2 eV too low on average and up to 0.7 (37 faces of 16 crystals), and five elements' mean surface energies within 21% of measurement; compounds' are untested."}, "notes": ["The surface stress is rough: in our test on one face of a metal, it went from 0.8 to 1.9 N/m with the mesh and the thickness.", "The cut leaves half of one plane on each side, and a face that ends in a whole plane can have very different values.", "The slab is bare and stoichiometric. A learned potential (PET-OMat) chose its cut and starting positions, from which r²SCAN relaxed it. A reconstruction may have been missed, and no other thickness was tried.", "The values leave out spin–orbit coupling."], "structure": {"cell": {"a": 5.418, "c": 3.107}, "sites": [["Lu", "1a", 0, 0, 0], ["Ir", "3g", 0.5, 0, 0.5], ["B", "2c", "1/3", "2/3", 0]], "relaxed_in": "r²SCAN", "starting_structure": "a calculated one from the Materials Project", "slab": {"atoms": 60, "thickness_A": 15.5, "surface_cell": {"a": 5.42, "b": 9.38, "gamma": 90.0}}}, "values": {"surface_energy_J_per_m2": 2.4, "work_function_eV": 3.54, "tensile_surface_stress_averaged_over_directions_N_per_m": -2.1, "outer_atoms_move_out_from_slab_middle_A": {"Lu": -0.13, "B": -0.31}}, "ground_state": {"method": "r²SCAN", "program": "dft", "energy_above_hull_meV_per_atom": 14, "magnetic_order": "none"}, "notes_on_the_results": {"notes": ["The cut breaks 23.6 Ir–B (2.20 Å), 23.6 Lu–Ir (3.12 Å), 11.8 Ir–Ir (3.11 Å), 7.9 Lu–B (3.13 Å) and 3.9 Lu–Lu (3.11 Å) bonds per nm², for the two new faces together.", "Another cut of this face gives 2.42 J/m², as the mean of its two sides.", "Another cut of this face gives 2.34 J/m²."]}, "run_times": {"this_property": ["The learned potential PET-OMat, first guess at the structure, which DFT may not use (6 atoms): 12 s on 4 vCPUs (AMD EPYC).", "The learned potential PET-OMat, screening and relaxations of candidate slabs, 3 runs (at most 112 atoms): from 38 s (1 face) to 4.6 min (11 faces) on 16 vCPUs, summing to 6.3 min.", "r²SCAN relaxation in a fixed cell, 6 runs (cell with vacuum): from 25 s (18 atoms, 84 k-points, 5 steps) to 2.6 min (72 atoms, 20 k-points, 7 steps) on 16 vCPUs (AMD EPYC), summing to 8.8 min.", "r²SCAN single point, 8 runs: from 20 s (12 atoms, 1,260 k-points) to 1.9 min (60 atoms, 60 k-points, cell with vacuum) on 16 vCPUs (AMD EPYC), summing to 8.2 min.", "r²SCAN single point, 3 runs (6 atoms): from 11 s (2,100 k-points) to 47 s (2,520 k-points) on 4 vCPUs (AMD EPYC), summing to 1.8 min.", "Together these used 6.3 vCPU-hours.", "These runs were for 6 cuts of its faces together."]}}